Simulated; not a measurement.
{"formula": "Sr2RhO4", "space_group": "I4_1/acd", "property": "surface energy and work function", "of": {"face": "(1 0 1)", "termination": "O, with SrO at 0.66 Å and Rh at 1.07 Å beneath it as cut"}, "method": {"name": "r²SCAN on a slab", "program": "dft", "known_error": "In our r²SCAN tests on four faces of Fe and Ni, work functions were 0.25 to 1.0 eV too low, and Fe's mean surface energy matched measurement; other magnets' are untested."}, "notes": ["The slab was started in the crystal's magnetic order, and no other was tried at the face.", "The surface stress is rough: in our test on one face of a metal, it went from 0.8 to 1.9 N/m with the mesh and the thickness.", "The moments are sizes, for each element's outermost atoms, however deep those lie. Each is within a sphere whose radius is about 0.4 of its atom's shortest bond, so a change in that bond at the face changes the value by that alone.", "The cut isn't flat, but goes round some atoms.", "The cut breaks 13.9 Sr–O (2.48 to 2.73 Å) and 5.6 Rh–O (1.96 Å) bonds per nm², for the two new faces together.", "The slab is bare and stoichiometric. A learned potential (PET-OMat) chose its cut and starting positions, from which r²SCAN relaxed it. A reconstruction may have been missed, and no other thickness was tried.", "The remaining notes are on the crystal's structure and ground state.", "Without a U, r²SCAN can turn an insulating oxide or halide with moments into a metal.", "r²SCAN can give a metal moments that are too large, or that the real one lacks, and can choose the wrong order."], "caution": "The crystal's structure or ground state is in some doubt; see the notes after the results.", "values": {"surface_energy_J_per_m2": 1.15, "work_function_eV": 4.18, "tensile_surface_stress_averaged_over_directions_N_per_m": 0.6, "outer_atoms_move_out_from_slab_middle_A": {"O": 0.03}, "moment_within_spheres_of_topmost_atoms_μB": {"Rh": 0.65}, "their_moment_within_spheres_in_the_crystal_μB": {"Rh": 0.52}}, "structure": {"origin_choice": 2, "cell": {"a": 5.448, "c": 25.834}, "sites": [["Sr", "16d", 0, 0.25, 0.0508], ["Rh", "8a", 0, 0.25, 0.375], ["O", "16d", 0, 0.25, 0.2953], ["O", "16f", 0.2004, 0.4504, 0.125]], "relaxed_in": "r²SCAN", "starting_structure": "a calculated one from the Materials Project", "slab": {"atoms": 56, "thickness_A": 10.7, "surface_cell": {"a": 5.45, "b": 13.48, "gamma": 101.7}}}, "ground_state": {"method": "r²SCAN", "program": "dft", "energy_above_hull_meV_per_atom": 0, "magnetic_order": "ferromagnetic", "kind_of_order_is_decided_in_this_method": false}, "notes_on_the_results": {"notes": ["The slab has a gap of 0.17 eV, at whose middle the Fermi level is taken.", "The remaining notes are on the crystal's structure and ground state.", "The magnetic order is undecided, since the lowest states are too close to rank with confidence.", "The Rh ions lie on a symmetry axis and, by a rough count from the net moment, may have their d level partly filled. Uniform strains that split it led to no clearly lower state, but no run started from a Jahn–Teller distortion that alternates from ion to ion. So r²SCAN could have missed a gap that needs such a distortion, or an order of the orbitals or charges.", "The ground state leaves out spin–orbit coupling, which is strong on Rh, and can change or remove the moments, and with them the order and any gap."]}, "run_times": {"this_property": ["The learned potential PET-OMat, first guess at the structure, which DFT may not use (28 atoms): 14 s on 4 vCPUs (AMD EPYC).", "The learned potential PET-OMat, screening and relaxations of candidate slabs, 4 runs: from 2.0 min (at most 96 atoms, 1 face) to 5.8 min (at most 160 atoms, 7 faces) on 16 vCPUs (AMD EPYC), summing to 13 min.", "r²SCAN relaxation in a fixed cell (28 atoms, 49 k-points, spin-polarised, cell with vacuum, 5 steps): 88 s on 4 vCPUs (Intel Xeon 6975P-C).", "r²SCAN relaxation in a fixed cell, 2 runs (21 k-points, spin-polarised, cell with vacuum, 6 steps): 1.9 min (56 atoms) and 8.1 min (84 atoms) on 16 vCPUs (AMD EPYC).", "r²SCAN single point, 2 runs (28 atoms, spin-polarised): 4.1 min (600 k-points) and 5.0 min (100 k-points, cell with vacuum) on 4 vCPUs.", "r²SCAN single point (56 atoms, 50 k-points, spin-polarised, cell with vacuum): 10 s on one H100 GPU.", "r²SCAN single point, 3 runs (spin-polarised): from 2.5 min (28 atoms, 600 k-points) to 11 min (84 atoms, 40 k-points, cell with vacuum) on 16 vCPUs (AMD EPYC), summing to 17 min.", "r²SCAN single point with band energies (56 atoms, 50 k-points, bands at 22 k-points, spin-polarised, cell with vacuum): 5.1 min on 16 vCPUs (AMD EPYC).", "Together these used 13 vCPU-hours and 10 s of an H100.", "These runs were for 3 cuts of its faces together."]}}